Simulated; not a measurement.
{"material": "WSeTe on WSe₂", "family": "stacked monolayers of transition-metal dichalcogenides", "design": {"first": "WSe2", "second": "WSeTe"}, "what": "The band offsets of one monolayer on another. The barrier for an electron is the second sheet's conduction edge less the first's, and for a hole the first's valence edge less the second's. Where a sheet's two faces are of different elements, the one named last faces the other sheet. A polar sheet's free structure may be given either way up. No sheet's stability was tested. Structures are Cartesian, in Å.", "method": "Each free sheet is relaxed in r²SCAN+rVV10 within its structure type, after a rough relaxation in PBEsol. Its band edges against the vacuum are HSE06's, with r²SCAN's shift by spin–orbit coupling. A slightly strained common cell, relaxed in r²SCAN+rVV10, adds the dipole that joining makes. It stands for a twisted or incommensurate stack, on which the spacing and binding depend. The sheets' mixing of states and screening of each other are left out, as are excitons, and an alloy is one ordered cell. All is in VASP, without spin polarisation.", "check_against_measurements": {"summary": "Five measured barriers for electrons, all between dichalcogenides of Mo, W or Pt, were missed by 0.07 eV on average, and the difference between two that share a sheet by 0.13 eV, against 0.29 for predicting no change. Three are differences of excitons' energies that neglect their binding, so are probably too small (Baranowski 2017, Catanzaro 2023, Zhao 2024), one is converted from a valence offset (Li 2021, with Goryca 2019's gaps), and the only one from tunnelling spectra was missed by 0.26 eV (Zhang 2025). No polar sheet, no sheet of Zr, Hf or Pd, and no gap or binding energy was checked.", "properties": {"barrier for electrons": {"bar": "missed, with only five measured junctions and four independent changes, where it asks for six of each (their error in a change was 0.13 eV, against 0.29 for predicting none)", "least_change_taken_as_resolved": "0.3 eV"}}, "failed": {"barrier for holes": "an error in a change of 1.12 eV, against a bar of 0.35 and 1.07 for predicting no change, mostly through three doubtful measurements among nine"}}, "first": {"name": "WSe2", "formula": "WSe2", "structure_type": "trigonal prisms, like MoS₂", "edges_against_the_facing_vacuum_eV": {"r2SCAN": {"valence": -5.308, "conduction": -3.622}, "HSE06": {"valence": -5.493, "conduction": -3.472}, "HSE06_with_spin_orbit_shift": {"valence": -5.248, "conduction": -3.527}}, "edges_in_this_cell's_zone": ["K", "K"], "gap_eV": 1.72, "least_direct_gap_eV": 1.72, "vacuum_rise_from_far_to_facing_side_eV": -0.0, "before_relaxing": {"symbols": ["Se", "W", "Se"], "cell": [[3.3667, 0.0, 0.0], [-1.68335, 2.915648, 0.0], [0.0, 0.0, 17.362545]], "positions": [[-0.0, 1.943765, 7.0], [0.0, 0.0, 8.681272], [-0.0, 1.943765, 10.362545]]}, "relaxed": {"symbols": ["Se", "W", "Se"], "cell": [[3.304491, 0.0, 0.0], [-1.652245, 2.861773, 0.0], [0.0, 0.0, 17.333978]], "positions": [[-0.0, 1.907849, 7.0], [-0.0, 0.0, 8.666989], [-0.0, 1.907849, 10.333978]]}}, "second": {"name": "WSeTe", "formula": "WTeSe", "structure_type": "trigonal prisms, like MoS₂", "edges_against_the_facing_vacuum_eV": {"r2SCAN": {"valence": -4.731, "conduction": -3.255}, "HSE06": {"valence": -4.903, "conduction": -3.104}, "HSE06_with_spin_orbit_shift": {"valence": -4.648, "conduction": -3.154}}, "edges_in_this_cell's_zone": ["K", "K"], "gap_eV": 1.493, "least_direct_gap_eV": 1.493, "vacuum_rise_from_far_to_facing_side_eV": -0.772, "before_relaxing": {"symbols": ["Se", "W", "Te"], "cell": [[3.3667, 0.0, 0.0], [-1.68335, 2.915648, 0.0], [0.0, 0.0, 17.626594]], "positions": [[-0.0, 1.943765, 7.0], [0.0, 0.0, 8.681272], [-0.0, 1.943765, 10.626594]]}, "relaxed": {"symbols": ["Se", "W", "Te"], "cell": [[3.420132, 0.0, 0.0], [-1.710066, 2.961921, 0.0], [0.0, 0.0, 17.471381]], "positions": [[-0.0, 1.974614, 7.0], [-0.0, 0.0, 8.614194], [-0.0, 1.974614, 10.471381]]}}, "alignment": "type II, with electrons in WSe₂ and holes in WSeTe, 1.18 eV apart", "barriers_from_first_into_second_eV": {"electron": 0.312, "hole": -0.539}, "stack": {"principal_strains": [[-0.0028, -0.0028], [0.0028, 0.0028]], "spacing_A": 3.754, "rigid_binding_meV_per_A2": 17.67, "rise_of_second_sheet_by_the_dipole_eV": -0.061, "before_relaxing": {"symbols": ["Se", "W", "Se", "Se", "W", "Se", "Se", "W", "Se", "Se", "W", "Se", "Se", "W", "Se", "Se", "W", "Se", "Se", "W", "Se", "Se", "W", "Se", "Se", "W", "Se", "Se", "W", "Se", "Se", "W", "Se", "Se", "W", "Se", "Se", "W", "Se", "Se", "W", "Te", "Se", "W", "Te", "Se", "W", "Te", "Se", "W", "Te", "Se", "W", "Te", "Se", "W", "Te", "Se", "W", "Te", "Se", "W", "Te", "Se", "W", "Te", "Se", "W", "Te", "Se", "W", "Te", "Se", "W", "Te"], "cell": [[11.881144, 0.0, 0.0], [5.940572, 10.289374, 0.0], [0.0, 0.0, 24.234359]], "positions": [[10.510244, 8.178733, 7.0], [9.139342, 9.497883, 8.666989], [10.510244, 8.178733, 10.333978], [13.709013, 7.387243, 7.0], [12.338112, 8.706393, 8.666989], [13.709013, 7.387243, 10.333978], [5.026638, 6.595752, 7.0], [15.536881, 7.914903, 8.666989], [5.026638, 6.595752, 10.333978], [8.225408, 5.804262, 7.0], [6.854506, 7.123413, 8.666989], [8.225408, 5.804262, 10.333978], [11.424178, 5.012772, 7.0], [10.053276, 6.331922, 8.666989], [11.424178, 5.012772, 10.333978], [2.741803, 4.221282, 7.0], [13.252046, 5.540432, 8.666989], [2.741803, 4.221282, 10.333978], [5.940573, 3.429791, 7.0], [4.569671, 4.748942, 8.666989], [5.940573, 3.429791, 10.333978], [9.139342, 2.638301, 7.0], [7.768441, 3.957451, 8.666989], [9.139342, 2.638301, 10.333978], [12.338112, 1.846811, 7.0], [10.96721, 3.165961, 8.666989], [12.338112, 1.846811, 10.333978], [3.655737, 1.05532, 7.0], [2.284835, 2.374471, 8.666989], [3.655737, 1.05532, 10.333978], [6.854507, 0.26383, 7.0], [5.483605, 1.582981, 8.666989], [6.854507, 0.26383, 10.333978], [15.993849, 9.761713, 7.0], [8.682375, 0.79149, 8.666989], [15.993849, 9.761713, 10.333978], [7.311474, 8.970223, 7.0], [0.0, 0.0, 8.666989], [7.311474, 8.970223, 10.333978], [14.171335, 7.029582, 17.234359], [15.161431, 8.744478, 15.620165], [14.171335, 7.029582, 13.762978], [11.201049, 5.314687, 17.234359], [12.191144, 7.029582, 15.620165], [11.201049, 5.314687, 13.762978], [11.201049, 1.884896, 17.234359], [12.191144, 3.599791, 15.620165], [11.201049, 1.884896, 13.762978], [8.230763, 7.029582, 17.234359], [9.220858, 8.744478, 15.620165], [8.230763, 7.029582, 13.762978], [8.230763, 3.599791, 17.234359], [9.220858, 5.314687, 15.620165], [8.230763, 3.599791, 13.762978], [8.230763, 0.17, 17.234359], [9.220858, 1.884896, 15.620165], [8.230763, 0.17, 13.762978], [5.260477, 5.314687, 17.234359], [6.250572, 7.029582, 15.620165], [5.260477, 5.314687, 13.762978], [5.260477, 1.884896, 17.234359], [6.250572, 3.599791, 15.620165], [5.260477, 1.884896, 13.762978], [11.201049, 8.744478, 17.234359], [6.250572, 0.17, 15.620165], [11.201049, 8.744478, 13.762978], [2.290191, 3.599791, 17.234359], [3.280286, 5.314687, 15.620165], [2.290191, 3.599791, 13.762978], [2.290191, 0.17, 17.234359], [3.280286, 1.884896, 15.620165], [2.290191, 0.17, 13.762978], [5.260477, 8.744478, 17.234359], [0.31, 0.17, 15.620165], [5.260477, 8.744478, 13.762978]]}, "relaxed": {"symbols": ["Se", "W", "Se", "Se", "W", "Se", "Se", "W", "Se", "Se", "W", "Se", "Se", "W", "Se", "Se", "W", "Se", "Se", "W", "Se", "Se", "W", "Se", "Se", "W", "Se", "Se", "W", "Se", "Se", "W", "Se", "Se", "W", "Se", "Se", "W", "Se", "Se", "W", "Te", "Se", "W", "Te", "Se", "W", "Te", "Se", "W", "Te", "Se", "W", "Te", "Se", "W", "Te", "Se", "W", "Te", "Se", "W", "Te", "Se", "W", "Te", "Se", "W", "Te", "Se", "W", "Te", "Se", "W", "Te"], "cell": [[11.881144, 0.0, 0.0], [5.940572, 10.289374, 0.0], [0.0, 0.0, 24.563091]], "positions": [[10.509682, 8.179084, 7.000345], [9.138626, 9.498245, 8.671761], [10.508081, 8.176967, 10.340288], [13.709385, 7.387418, 7.000124], [12.336749, 8.706926, 8.670097], [13.70622, 7.388916, 10.338086], [5.026759, 6.595984, 7.000773], [15.536804, 7.915485, 8.671172], [5.026573, 6.597117, 10.343014], [8.224983, 5.8042, 7.000996], [6.85466, 7.123408, 8.671978], [8.225811, 5.800941, 10.342484], [11.423982, 5.012244, 7.0], [10.052817, 6.331111, 8.669866], [11.425499, 5.011134, 10.336947], [2.742064, 4.221081, 7.000679], [13.252403, 5.540779, 8.668999], [2.74417, 4.22403, 10.339484], [5.940561, 3.429847, 7.001367], [4.5707, 4.749815, 8.671019], [5.941475, 3.430195, 10.344779], [9.139363, 2.63804, 7.000864], [7.768809, 3.95652, 8.671489], [9.139896, 2.63622, 10.343965], [12.338041, 1.8465, 7.000914], [10.967477, 3.164774, 8.67061], [12.340509, 1.847475, 10.341403], [3.655473, 1.055368, 7.000921], [2.285506, 2.374891, 8.671141], [3.656336, 1.056691, 10.344526], [6.854479, 0.264162, 7.001151], [5.48316, 1.583477, 8.671723], [6.851738, 0.264414, 10.344075], [15.994029, 9.761694, 7.001109], [8.68187, 0.79108, 8.671825], [15.991929, 9.762364, 10.34327], [7.311245, 8.970386, 7.001135], [-4e-06, -0.00022, 8.672578], [7.311651, 8.969395, 10.343591], [14.171473, 7.029647, 17.562734], [15.162125, 8.744841, 15.951119], [14.173419, 7.027946, 14.099607], [11.201215, 5.314562, 17.563091], [12.191385, 7.029582, 15.952508], [11.199906, 5.316423, 14.10037], [11.201109, 1.884842, 17.562537], [12.190432, 3.599544, 15.951932], [11.198273, 1.885683, 14.09621], [8.230656, 7.029783, 17.562526], [9.220869, 8.745038, 15.950719], [8.231087, 7.031377, 14.095845], [8.230657, 3.600131, 17.562294], [9.220306, 5.315468, 15.951568], [8.228866, 3.601113, 14.094452], [8.231157, 0.169828, 17.562703], [9.220201, 1.884988, 15.951213], [8.232208, 0.170819, 14.094277], [5.26062, 5.314648, 17.562721], [6.250158, 7.028974, 15.950781], [5.260658, 5.311985, 14.094748], [5.260449, 1.884864, 17.562316], [6.250045, 3.599593, 15.95082], [5.261319, 1.884392, 14.0933], [11.200944, 8.744743, 17.562496], [6.251879, 0.170652, 15.951173], [11.204131, 8.746503, 14.097423], [2.290047, 3.599902, 17.562555], [3.280989, 5.313834, 15.951758], [2.288748, 3.597133, 14.098325], [2.290308, 0.169716, 17.562763], [3.280196, 1.883489, 15.951262], [2.290564, 0.170339, 14.09448], [5.260503, 8.744768, 17.562398], [0.310341, 0.170075, 15.950419], [5.261044, 8.743527, 14.094941]]}}, "run_times": ["r²SCAN+rVV10 relaxation of a free sheet in VASP, on 10×10 k-points (3 atoms): 314 s on 16 vCPUs (Intel Xeon).", "r²SCAN and HSE06 bands of a free sheet in VASP, on 18×18 k-points, 2 runs (3 atoms): 209 to 241 s each on 16 vCPUs (Intel Xeon).", "r²SCAN bands of a free sheet with spin–orbit coupling in VASP, on 36×36 k-points, 2 runs (3 atoms): 333 to 575 s each on 16 vCPUs (AMD EPYC).", "r²SCAN+rVV10 relaxation of a free sheet in VASP, on 9×9 k-points (3 atoms): 325 s on 16 vCPUs (Intel Xeon).", "r²SCAN+rVV10 search for the stack's spacing in VASP, on 2×2 k-points (75 atoms): 1,703 s on 60 vCPUs (Intel Xeon).", "r²SCAN+rVV10 relaxation of the stack in VASP, on 2×2 k-points (75 atoms): 1,123 s on 60 vCPUs (AMD EPYC).", "r²SCAN+rVV10 energy and dipole of the stack in VASP, on 2×2 k-points (75 atoms): 638 s on 60 vCPUs (AMD EPYC).", "r²SCAN+rVV10 energy and dipole of the stack's lower sheet in VASP, on 2×2 k-points (39 atoms): 360 s on 60 vCPUs (AMD EPYC).", "r²SCAN+rVV10 energy and dipole of the stack's upper sheet in VASP, on 2×2 k-points (36 atoms): 437 s on 60 vCPUs (AMD EPYC)."]}